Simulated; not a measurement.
{"material": "ErPt₂ on c-BN(001)", "family": "contacts to nitride semiconductors", "design": {"semiconductor": "c-BN", "face": "(001)", "contact": "ErPt2"}, "name": "ErPt₂ on c-BN(001)", "semiconductor": "c-BN", "semiconductor_face": "(001)", "contact": "ErPt2", "contact_structure": "relaxed from COD 1524291", "contact_space_group": "Fd-3m", "spin": "none, so any magnetic order is left out", "terminating_element": null, "segregated_element": null, "method": "Periodic cells of alternating semiconductor and contact, each with two interfaces and its own orientation of the contact, which takes the strain. The learned potential PET-MAD chose each cell's endings and arrangement. Our DFT code then relaxed all but the semiconductor's middle in r²SCAN (PAW, 480 eV). A barrier joins r²SCAN's Fermi level to the bulk's HSE06 band edges through the electrostatic potential in that middle, with spin–orbit coupling in the valence edge. It and the interface energy are means of the cell's two interfaces. The interface energy is against the bulk semiconductor and the strained contact, whose strain energy is the learned potential's, at the chemical potentials given, which are in the middle of any range that is left free, and against the pure element for any added atoms. That with no reservoir has each cell at the potentials that favour it least, of those that the two crystals allow. A relaxation has settled once its forces are under 0.12 eV/Å and the next step promises under 0.03 eV, or once they are under 0.35 eV/Å and two steps have gained under 0.03 eV.", "check_against_measurements": {"summary": "This method failed its comparison with measurements on such contacts. Against published electron barriers of 13 contacts on GaN and AlN, it was 1.16 eV off (root mean square), though studies of n-type and p-type layers differ by more than that among themselves. Within one study, the difference between two contacts was 1.00 eV off, which is worse than the 0.42 eV of predicting none. AlGaN₂, BN, most compounds and interface energies are unchecked. That comparison came before the search was made to favour stoichiometric faces, and a rerun of most of its cases was still worse than predicting none. The calculated gaps of GaN and AlN are 3.15 and 5.61 eV, against a measured 3.43 (Liu et al., MRS Proceedings) and 6.02 (Physical Review B 82, 075208, 2010). So these values are this method's, and aren't known to be a real contact's.", "properties": {}}, "known_limit": "Where our DFT code holds a lanthanide's 4f shell in the core, it uses pslibrary's PAW files with an added f projector. That projector was set by agreement with VASP, so a repeat in VASP isn't wholly independent.", "notes": ["the 4f electrons of Er are held in the core, as for a trivalent atom", "every interface is clean and at 0 K; the search lets the outer 3 to 4 Å of each crystal mix, which for a reactive metal can take up most or all of the contact, as that may be only 11 Å thick", "the search is short and can miss the lowest arrangement, and the barriers have no image lowering or band bending", "the k-mesh is shifted to leave out the zone's centre, so states at a band's very edge aren't sampled; a negative barrier means that the Fermi level lies in the band, and its size is rough", "VASP supplied the band edges' small steps from the k-mesh to the true extrema, and the spin–orbit shift", "the learned potential was given Y in place of Er", "in choosing the cells, any more or less N than a stoichiometric face has was priced at whichever end of the semiconductor's range of chemical potentials favours it least"], "electron_barrier_eV": 4.11, "hole_barrier_eV": 1.68, "hse06_band_gap_eV": 5.78, "interface_energy_J_per_m2": 3.09, "interface_energy_with_no_reservoir_J_per_m2": 3.57, "values_are": "means over the cells", "cells_without_a_result": 0, "barrier_standard_error_eV": 0.32, "barrier_standard_error_is": "from these cells' scatter", "chemical_potentials_against_the_elements_eV": {"B": -1.32, "N": -1.32, "Er": -1.82, "Pt": -0.91}, "cells": [{"contact_face": "(110)", "contact_strains_percent": [0.9, -4.9], "area_angstrom2": 39.2, "formula": "B55Er9N55Pt16", "electron_barrier_eV": 4.01, "hole_barrier_eV": 1.77, "interface_energy_J_per_m2": 3.21, "rough_electron_barriers_at_the_semiconductors_upper_and_lower_faces_from_the_field_in_its_middle_eV": [3.67, 4.36], "k_mesh": [6, 4, 1], "largest_force_eV_per_angstrom": 0.27, "relaxation_settled": true, "thickest_mixed_layer_angstrom": 0.4, "contact_atoms": 25, "contact_atoms_over_3.6_angstrom_from_the_semiconductors": 14, "structure_from_the_learned_potential": {"lattice_angstrom": [[5.11, 0.0, 0.0], [0.0, 7.665, 0.0], [-1.532, -1.191, 29.181]], "species": ["Pt", "Er", "Er", "Pt", "Pt", "Pt", "Pt", "Pt", "Er", "Er", "B", "B", "B", "N", "N", "N", "N", "N", "N", "B", "B", "B", "B", "B", "B", "N", "N", "N", "N", "N", "N", "B", "B", "B", "B", "B", "B", "N", "N", "N", "N", "N", "N", "B", "B", "B", "B", "B", "B", "N", "N", "N", "N", "N", "N", "B", "B", "B", "B", "B", "B", "N", "N", "N", "N", "N", "N", "B", "B", "B", "B", "B", "B", "N", "N", "N", "N", "N", "N", "B", "B", "B", "B", "B", "B", "N", "N", "N", "N", "N", "N", "B", "B", "B", "B", "B", "B", "N", "N", "N", "N", "N", "N", "B", "B", "B", "B", "B", "B", "N", "N", "N", "N", "N", "N", "B", "B", "B", "B", "Er", "N", "Pt", "Pt", "Er", "Pt", "Er", "Pt", "Pt", "Pt", "Pt", "Er", "Er", "Pt", "Pt", "Pt"], "cartesian_positions_angstrom": [[4.186, 6.122, -11.429], [2.888, 3.398, -11.335], [0.292, 1.129, -11.393], [1.631, 6.011, -11.32], [2.825, 0.482, -10.198], [0.278, 5.01, -9.222], [1.409, 2.551, -8.944], [3.978, 2.409, -8.844], [2.84, 5.124, -8.202], [1.105, 0.024, -7.759], [0.136, 5.096, -7.12], [0.02, 2.58, -7.117], [2.589, 2.522, -7.102], [2.498, 6.391, -6.358], [5.087, 6.295, -6.335], [0.047, 3.839, -6.323], [2.591, 3.762, -6.305], [2.528, 1.328, -6.293], [0.01, 1.382, -6.284], [3.77, 6.395, -5.517], [3.82, 1.256, -5.447], [1.305, 6.375, -5.446], [1.339, 3.83, -5.392], [1.282, 1.304, -5.388], [3.826, 3.824, -5.391], [3.823, 7.657, -4.539], [3.822, 5.104, -4.525], [1.264, 0.005, -4.507], [1.288, 5.104, -4.51], [3.833, 2.551, -4.498], [1.285, 2.567, -4.48], [2.554, -0.002, -3.62], [2.563, 2.558, -3.597], [2.562, 5.11, -3.612], [5.099, -0.004, -3.622], [5.106, 2.556, -3.606], [5.105, 5.112, -3.62], [2.555, 1.278, -2.71], [2.555, 3.832, -2.71], [2.555, 6.387, -2.71], [5.11, 1.278, -2.71], [5.11, 3.832, -2.71], [5.11, 6.387, -2.71], [3.832, 6.387, -1.807], [3.832, 1.278, -1.807], [3.832, 3.832, -1.807], [1.278, 6.387, -1.807], [1.278, 1.278, -1.807], [1.278, 3.832, -1.807], [3.832, 7.665, -0.903], [3.832, 2.555, -0.903], [3.832, 5.11, -0.903], [1.278, 7.665, -0.903], [1.278, 2.555, -0.903], [1.278, 5.11, -0.903], [0.0, 5.11, 0.0], [0.0, 0.0, 0.0], [0.0, 2.555, 0.0], [2.555, 5.11, 0.0], [2.555, 0.0, 0.0], [2.555, 2.555, 0.0], [0.0, 6.387, 0.903], [0.0, 1.278, 0.903], [0.0, 3.832, 0.903], [2.555, 6.387, 0.903], [2.555, 1.278, 0.903], [2.555, 3.832, 0.903], [1.278, 3.832, 1.807], [1.278, 6.387, 1.807], [1.278, 1.278, 1.807], [3.832, 3.832, 1.807], [3.832, 6.387, 1.807], [3.832, 1.278, 1.807], [1.278, 5.11, 2.71], [1.278, 7.665, 2.71], [1.278, 2.555, 2.71], [3.832, 5.11, 2.71], [3.832, 7.665, 2.71], [3.832, 2.555, 2.71], [2.558, 2.555, 3.608], [2.556, 5.114, 3.608], [2.557, 0.01, 3.606], [-0.001, 2.553, 3.611], [0.0, 5.118, 3.605], [0.0, 0.006, 3.609], [-0.002, 3.832, 4.502], [2.557, 3.827, 4.505], [5.111, 6.397, 4.506], [2.561, 6.402, 4.502], [2.558, 1.281, 4.513], [5.107, 1.279, 4.519], [1.278, 3.832, 5.388], [1.282, 6.407, 5.396], [3.834, 3.84, 5.4], [3.836, 6.395, 5.404], [3.83, 1.277, 5.416], [1.281, 1.28, 5.414], [1.278, 5.114, 6.247], [3.831, 5.114, 6.289], [3.826, 2.559, 6.328], [3.832, 7.666, 6.328], [1.283, 0.023, 6.326], [1.271, 2.546, 6.321], [0.029, 5.116, 7.168], [2.527, 5.112, 7.17], [2.564, 2.589, 7.224], [5.09, 2.589, 7.224], [5.094, 7.65, 7.235], [2.576, 7.653, 7.243], [0.048, 3.88, 8.076], [0.051, 6.36, 8.071], [2.502, 3.878, 8.083], [2.499, 6.358, 8.073], [5.097, 1.259, 8.195], [2.579, 1.265, 8.199], [1.272, 3.588, 8.803], [1.273, 6.516, 8.83], [3.839, 1.465, 9.007], [1.282, 1.337, 9.108], [3.836, 5.118, 9.548], [1.263, 2.632, 9.86], [1.288, 6.993, 10.794], [3.855, 2.404, 10.855], [1.3, 2.19, 12.001], [2.605, 4.934, 12.275], [3.872, 7.652, 12.165], [0.052, 4.896, 12.409], [1.362, 6.969, 13.527], [3.792, 2.962, 13.697], [-0.135, 0.929, 15.006], [1.249, 3.794, 15.027], [3.813, 5.842, 14.974], [2.424, 1.136, 15.181], [3.913, 2.872, 16.572], [1.246, 6.618, 16.226]]}, "structure_relaxed_in_r2scan": {"lattice_angstrom": [[5.11, 0.0, 0.0], [0.0, 7.665, 0.0], [-1.623, -1.039, 29.111]], "species": ["Pt", "Er", "Er", "Pt", "Pt", "Pt", "Pt", "Pt", "Er", "Er", "B", "B", "B", "N", "N", "N", "N", "N", "N", "B", "B", "B", "B", "B", "B", "N", "N", "N", "N", "N", "N", "B", "B", "B", "B", "B", "B", "N", "N", "N", "N", "N", "N", "B", "B", "B", "B", "B", "B", "N", "N", "N", "N", "N", "N", "B", "B", "B", "B", "B", "B", "N", "N", "N", "N", "N", "N", "B", "B", "B", "B", "B", "B", "N", "N", "N", "N", "N", "N", "B", "B", "B", "B", "B", "B", "N", "N", "N", "N", "N", "N", "B", "B", "B", "B", "B", "B", "N", "N", "N", "N", "N", "N", "B", "B", "B", "B", "B", "B", "N", "N", "N", "N", "N", "N", "B", "B", "B", "B", "Er", "N", "Pt", "Pt", "Er", "Pt", "Er", "Pt", "Pt", "Pt", "Pt", "Er", "Er", "Pt", "Pt", "Pt"], "cartesian_positions_angstrom": [[4.29, 5.992, -11.533], [3.043, 3.289, -11.333], [0.371, 0.995, -11.433], [1.728, 5.834, -11.362], [2.851, 0.436, -10.301], [0.354, 5.11, -9.167], [1.369, 2.525, -9.006], [3.953, 2.324, -8.843], [2.876, 5.06, -8.12], [1.172, 0.043, -7.687], [0.17, 5.122, -7.102], [0.009, 2.571, -7.125], [2.588, 2.515, -7.109], [2.508, 6.374, -6.374], [5.096, 6.314, -6.332], [0.027, 3.848, -6.332], [2.573, 3.757, -6.311], [2.522, 1.311, -6.307], [0.006, 1.369, -6.298], [3.78, 6.395, -5.504], [3.818, 1.252, -5.452], [1.304, 6.362, -5.436], [1.329, 3.828, -5.384], [1.276, 1.312, -5.385], [3.815, 3.835, -5.388], [3.826, 7.657, -4.542], [3.824, 5.113, -4.522], [1.268, -0.0, -4.522], [1.294, 5.102, -4.506], [3.838, 2.553, -4.509], [1.28, 2.567, -4.481], [2.552, -0.002, -3.629], [2.566, 2.558, -3.601], [2.563, 5.109, -3.61], [5.103, -0.005, -3.63], [5.104, 2.557, -3.602], [5.108, 5.111, -3.62], [2.555, 1.278, -2.71], [2.555, 3.832, -2.71], [2.555, 6.387, -2.71], [5.11, 1.278, -2.71], [5.11, 3.832, -2.71], [5.11, 6.387, -2.71], [3.832, 6.387, -1.807], [3.832, 1.278, -1.807], [3.832, 3.832, -1.807], [1.278, 6.387, -1.807], [1.278, 1.278, -1.807], [1.278, 3.832, -1.807], [3.832, 7.665, -0.903], [3.832, 2.555, -0.903], [3.832, 5.11, -0.903], [1.278, 7.665, -0.903], [1.278, 2.555, -0.903], [1.278, 5.11, -0.903], [0.0, 5.11, 0.0], [0.0, 0.0, 0.0], [0.0, 2.555, 0.0], [2.555, 5.11, 0.0], [2.555, 0.0, 0.0], [2.555, 2.555, 0.0], [0.0, 6.387, 0.903], [0.0, 1.278, 0.903], [0.0, 3.832, 0.903], [2.555, 6.387, 0.903], [2.555, 1.278, 0.903], [2.555, 3.832, 0.903], [1.278, 3.832, 1.807], [1.278, 6.387, 1.807], [1.278, 1.278, 1.807], [3.832, 3.832, 1.807], [3.832, 6.387, 1.807], [3.832, 1.278, 1.807], [1.278, 5.11, 2.71], [1.278, 7.665, 2.71], [1.278, 2.555, 2.71], [3.832, 5.11, 2.71], [3.832, 7.665, 2.71], [3.832, 2.555, 2.71], [2.556, 2.551, 3.607], [2.555, 5.108, 3.611], [2.557, 0.003, 3.608], [-0.002, 2.551, 3.607], [-0.0, 5.112, 3.609], [-0.002, -0.002, 3.608], [-0.006, 3.823, 4.506], [2.553, 3.819, 4.512], [5.11, 6.394, 4.511], [2.556, 6.395, 4.506], [2.558, 1.279, 4.518], [5.103, 1.276, 4.516], [1.272, 3.829, 5.398], [1.279, 6.395, 5.4], [3.831, 3.838, 5.413], [3.831, 6.392, 5.408], [3.831, 1.266, 5.423], [1.276, 1.277, 5.422], [1.277, 5.11, 6.256], [3.832, 5.115, 6.299], [3.832, 2.552, 6.336], [3.835, 7.659, 6.337], [1.278, 0.014, 6.326], [1.285, 2.544, 6.335], [0.035, 5.112, 7.174], [2.52, 5.114, 7.176], [2.575, 2.579, 7.243], [5.097, 2.581, 7.236], [5.092, 7.649, 7.24], [2.576, 7.644, 7.238], [0.049, 3.877, 8.106], [0.043, 6.36, 8.084], [2.515, 3.881, 8.105], [2.508, 6.361, 8.094], [5.091, 1.264, 8.195], [2.569, 1.252, 8.196], [1.283, 3.593, 8.808], [1.27, 6.542, 8.826], [3.83, 1.436, 9.006], [1.273, 1.278, 9.129], [3.838, 5.13, 9.506], [1.28, 2.618, 9.861], [1.292, 7.103, 10.748], [3.801, 2.415, 10.831], [1.266, 2.243, 11.962], [2.612, 4.964, 12.158], [3.894, 7.672, 12.109], [0.061, 4.907, 12.41], [1.421, 6.992, 13.443], [3.693, 3.066, 13.72], [-0.216, 0.895, 14.808], [1.176, 3.848, 15.006], [3.741, 5.864, 14.84], [2.34, 1.202, 15.163], [3.986, 2.786, 16.558], [1.172, 6.632, 16.126]]}}, {"contact_face": "(100)", "contact_strains_percent": [6.3, 6.3], "area_angstrom2": 32.6, "formula": "B52Er8N51Pt14", "electron_barrier_eV": 3.61, "hole_barrier_eV": 2.17, "interface_energy_J_per_m2": 3.03, "rough_electron_barriers_at_the_semiconductors_upper_and_lower_faces_from_the_field_in_its_middle_eV": [3.41, 3.8], "k_mesh": [6, 6, 1], "largest_force_eV_per_angstrom": 0.306, "relaxation_settled": true, "thickest_mixed_layer_angstrom": 0.0, "contact_atoms": 22, "contact_atoms_over_3.6_angstrom_from_the_semiconductors": 14, "structure_from_the_learned_potential": {"lattice_angstrom": [[2.555, 5.11, 0.0], [-5.11, 2.555, 0.0], [2.528, 0.321, 32.561]], "species": ["Er", "Pt", "Pt", "Er", "Pt", "Pt", "Er", "B", "B", "B", "N", "N", "N", "N", "N", "B", "B", "B", "B", "B", "N", "N", "N", "N", "N", "B", "B", "B", "B", "B", "N", "N", "N", "N", "N", "B", "B", "B", "B", "B", "N", "N", "N", "N", "N", "B", "B", "B", "B", "B", "N", "N", "N", "N", "N", "B", "B", "B", "B", "B", "N", "N", "N", "N", "N", "B", "B", "B", "B", "B", "N", "N", "N", "N", "N", "B", "B", "B", "B", "B", "N", "N", "N", "N", "N", "B", "B", "B", "B", "B", "N", "N", "N", "N", "N", "B", "B", "B", "B", "B", "N", "N", "N", "N", "N", "B", "B", "B", "B", "N", "Er", "Pt", "Pt", "Er", "Pt", "Pt", "Er", "Pt", "Pt", "Er", "Pt", "Pt", "Er", "Pt", "Pt"], "cartesian_positions_angstrom": [[1.285, 5.144, -13.503], [-1.622, 4.996, -12.547], [-3.504, 2.677, -12.545], [0.014, 2.576, -11.723], [0.13, 6.076, -10.689], [-2.684, 6.707, -10.681], [-2.557, 3.833, -9.596], [-1.278, 6.386, -8.944], [1.424, 3.871, -8.906], [-1.424, 1.252, -8.911], [1.275, 2.651, -8.133], [-1.284, 2.47, -8.137], [-3.815, 2.51, -8.11], [-1.299, 5.156, -8.105], [1.277, 5.119, -8.099], [-0.006, 2.561, -7.274], [-2.559, 5.135, -7.209], [-2.556, 2.529, -7.208], [-5.061, 2.574, -7.199], [-0.045, 5.097, -7.198], [0.021, 1.289, -6.334], [-0.018, 3.83, -6.322], [-2.556, 3.832, -6.324], [0.004, 6.375, -6.293], [-2.562, 6.402, -6.296], [-1.264, 1.273, -5.41], [-1.281, 3.835, -5.41], [1.27, 3.836, -5.409], [-3.83, 3.836, -5.41], [-1.277, 6.389, -5.393], [-1.277, 2.556, -4.518], [1.283, 5.105, -4.51], [1.283, 2.56, -4.514], [-1.274, 5.11, -4.505], [-3.832, 2.559, -4.508], [0.006, 5.106, -3.604], [-2.554, 2.557, -3.609], [-2.551, 5.11, -3.604], [0.005, -0.004, -3.602], [0.003, 2.562, -3.612], [0.0, 6.387, -2.71], [-2.555, 3.832, -2.71], [-2.555, 6.387, -2.71], [0.0, 1.278, -2.71], [0.0, 3.832, -2.71], [1.278, 3.832, -1.807], [-1.278, 1.278, -1.807], [-1.278, 3.832, -1.807], [-1.278, 6.387, -1.807], [-3.832, 3.832, -1.807], [1.278, 5.11, -0.903], [-1.278, 2.555, -0.903], [-1.278, 5.11, -0.903], [-3.832, 2.555, -0.903], [-3.832, 5.11, -0.903], [-2.555, 5.11, 0.0], [0.0, 0.0, 0.0], [0.0, 2.555, 0.0], [0.0, 5.11, 0.0], [-2.555, 2.555, 0.0], [-2.555, 6.387, 0.903], [0.0, 1.278, 0.903], [0.0, 3.832, 0.903], [0.0, 6.387, 0.903], [-2.555, 3.832, 0.903], [-1.278, 3.832, 1.807], [-1.278, 6.387, 1.807], [-3.832, 3.832, 1.807], [1.278, 3.832, 1.807], [-1.278, 1.278, 1.807], [-1.278, 5.11, 2.71], [-3.832, 2.555, 2.71], [-3.832, 5.11, 2.71], [1.278, 5.11, 2.71], [-1.278, 2.555, 2.71], [0.004, 2.557, 3.605], [-0.003, 5.116, 3.608], [-2.558, 2.556, 3.607], [-2.553, 5.111, 3.611], [0.004, 0.004, 3.601], [0.006, 1.278, 4.508], [-2.563, 3.827, 4.515], [-0.0, 3.835, 4.513], [-2.557, 1.281, 4.514], [-2.552, 6.397, 4.511], [-3.835, 3.837, 5.406], [-1.277, 6.395, 5.404], [-1.272, 1.278, 5.407], [1.279, 3.841, 5.41], [-1.28, 3.826, 5.409], [-1.284, 5.112, 6.306], [1.274, 2.559, 6.312], [-3.836, 2.562, 6.319], [-1.274, 2.543, 6.333], [1.282, 5.12, 6.33], [-2.561, 5.118, 7.173], [-2.549, 2.51, 7.211], [0.004, 5.153, 7.205], [-0.013, 0.03, 7.23], [0.006, 2.522, 7.221], [-0.084, 6.374, 8.097], [-2.512, 3.853, 8.115], [-2.6, 6.376, 8.138], [0.09, 1.291, 8.131], [-0.002, 3.831, 8.134], [-3.784, 3.64, 8.921], [-1.264, 4.074, 8.92], [1.262, 3.74, 8.958], [-1.301, 6.411, 9.031], [-3.745, 2.54, 9.869], [-1.351, 1.497, 10.047], [-1.2, 4.754, 10.796], [1.135, 3.381, 10.929], [-3.742, 3.106, 11.978], [0.704, 5.408, 12.78], [-0.802, 3.028, 12.885], [-2.481, 5.612, 13.724], [0.013, 1.119, 14.64], [-2.656, 2.084, 14.658], [-0.035, 4.151, 15.528], [-2.124, 6.811, 16.448], [-3.052, 4.122, 16.387], [-1.316, 1.596, 17.336], [-1.206, 5.003, 18.235], [1.124, 3.319, 18.232]]}, "structure_relaxed_in_r2scan": {"lattice_angstrom": [[2.555, 5.11, 0.0], [-5.11, 2.555, 0.0], [2.551, 0.226, 32.284]], "species": ["Er", "Pt", "Pt", "Er", "Pt", "Pt", "Er", "B", "B", "B", "N", "N", "N", "N", "N", "B", "B", "B", "B", "B", "N", "N", "N", "N", "N", "B", "B", "B", "B", "B", "N", "N", "N", "N", "N", "B", "B", "B", "B", "B", "N", "N", "N", "N", "N", "B", "B", "B", "B", "B", "N", "N", "N", "N", "N", "B", "B", "B", "B", "B", "N", "N", "N", "N", "N", "B", "B", "B", "B", "B", "N", "N", "N", "N", "N", "B", "B", "B", "B", "B", "N", "N", "N", "N", "N", "B", "B", "B", "B", "B", "N", "N", "N", "N", "N", "B", "B", "B", "B", "B", "N", "N", "N", "N", "N", "B", "B", "B", "B", "N", "Er", "Pt", "Pt", "Er", "Pt", "Pt", "Er", "Pt", "Pt", "Er", "Pt", "Pt", "Er", "Pt", "Pt"], "cartesian_positions_angstrom": [[1.288, 5.153, -13.492], [-1.61, 4.979, -12.454], [-3.522, 2.651, -12.479], [0.01, 2.581, -11.728], [0.176, 6.059, -10.677], [-2.738, 6.714, -10.678], [-2.556, 3.831, -9.553], [-1.285, 6.388, -8.945], [1.4, 3.849, -8.91], [-1.41, 1.259, -8.911], [1.273, 2.631, -8.146], [-1.278, 2.473, -8.144], [-3.814, 2.512, -8.131], [-1.302, 5.154, -8.13], [1.278, 5.111, -8.115], [-0.001, 2.559, -7.264], [-2.56, 5.134, -7.21], [-2.558, 2.525, -7.211], [-5.066, 2.571, -7.215], [-0.045, 5.097, -7.217], [0.019, 1.28, -6.33], [-0.02, 3.835, -6.326], [-2.558, 3.829, -6.327], [-0.0, 6.373, -6.294], [-2.555, 6.402, -6.299], [-1.269, 1.273, -5.422], [-1.283, 3.832, -5.42], [1.272, 3.836, -5.419], [-3.831, 3.834, -5.42], [-1.28, 6.387, -5.405], [-1.273, 2.552, -4.519], [1.284, 5.111, -4.514], [1.278, 2.556, -4.515], [-1.276, 5.111, -4.507], [-3.822, 2.555, -4.51], [0.005, 5.109, -3.612], [-2.547, 2.556, -3.611], [-2.554, 5.11, -3.611], [0.006, -0.0, -3.612], [0.002, 2.556, -3.614], [0.0, 6.387, -2.71], [-2.555, 3.832, -2.71], [-2.555, 6.387, -2.71], [0.0, 1.278, -2.71], [0.0, 3.832, -2.71], [1.278, 3.832, -1.807], [-1.278, 1.278, -1.807], [-1.278, 3.832, -1.807], [-1.278, 6.387, -1.807], [-3.832, 3.832, -1.807], [1.278, 5.11, -0.903], [-1.278, 2.555, -0.903], [-1.278, 5.11, -0.903], [-3.832, 2.555, -0.903], [-3.832, 5.11, -0.903], [-2.555, 5.11, 0.0], [0.0, 0.0, 0.0], [0.0, 2.555, 0.0], [0.0, 5.11, 0.0], [-2.555, 2.555, 0.0], [-2.555, 6.387, 0.903], [0.0, 1.278, 0.903], [0.0, 3.832, 0.903], [0.0, 6.387, 0.903], [-2.555, 3.832, 0.903], [-1.278, 3.832, 1.807], [-1.278, 6.387, 1.807], [-3.832, 3.832, 1.807], [1.278, 3.832, 1.807], [-1.278, 1.278, 1.807], [-1.278, 5.11, 2.71], [-3.832, 2.555, 2.71], [-3.832, 5.11, 2.71], [1.278, 5.11, 2.71], [-1.278, 2.555, 2.71], [0.001, 2.56, 3.613], [-0.001, 5.117, 3.611], [-2.555, 2.554, 3.61], [-2.555, 5.108, 3.612], [-0.0, -0.001, 3.61], [-0.004, 1.278, 4.514], [-2.56, 3.827, 4.52], [-0.005, 3.841, 4.522], [-2.555, 1.281, 4.523], [-2.559, 6.388, 4.519], [-3.84, 3.827, 5.417], [-1.281, 6.395, 5.418], [-1.275, 1.277, 5.42], [1.274, 3.837, 5.42], [-1.283, 3.827, 5.421], [-1.277, 5.109, 6.308], [1.277, 2.557, 6.311], [-3.838, 2.558, 6.326], [-1.285, 2.543, 6.331], [1.282, 5.12, 6.329], [-2.557, 5.115, 7.183], [-2.554, 2.52, 7.244], [0.009, 5.158, 7.224], [-0.01, 0.023, 7.255], [-0.005, 2.512, 7.227], [-0.072, 6.377, 8.125], [-2.509, 3.86, 8.129], [-2.6, 6.364, 8.138], [0.079, 1.288, 8.142], [-0.003, 3.828, 8.134], [-3.782, 3.723, 8.977], [-1.264, 4.081, 8.928], [1.267, 3.664, 8.952], [-1.316, 6.415, 9.041], [-3.784, 2.558, 9.871], [-1.327, 1.336, 10.023], [-1.213, 4.733, 10.799], [1.161, 3.237, 10.904], [-3.699, 3.023, 11.941], [0.731, 5.25, 12.725], [-0.792, 2.892, 12.774], [-2.455, 5.521, 13.629], [0.034, 0.995, 14.523], [-2.632, 1.977, 14.531], [-0.028, 4.018, 15.369], [-2.094, 6.717, 16.318], [-3.017, 4.033, 16.221], [-1.308, 1.463, 17.12], [-1.174, 4.874, 18.056], [1.146, 3.229, 18.057]]}}, {"contact_face": "(100)", "contact_strains_percent": [-4.9, -4.9], "area_angstrom2": 26.1, "formula": "B40Er7N40Pt15", "electron_barrier_eV": 4.7, "hole_barrier_eV": 1.08, "interface_energy_J_per_m2": 3.04, "rough_electron_barriers_at_the_semiconductors_upper_and_lower_faces_from_the_field_in_its_middle_eV": [4.64, 4.76], "k_mesh": [6, 6, 1], "largest_force_eV_per_angstrom": 0.247, "relaxation_settled": true, "thickest_mixed_layer_angstrom": 0.0, "contact_atoms": 22, "contact_atoms_over_3.6_angstrom_from_the_semiconductors": 16, "structure_from_the_learned_potential": {"lattice_angstrom": [[5.11, 0.0, 0.0], [0.0, 5.11, 0.0], [0.435, 2.577, 34.986]], "species": ["Er", "Pt", "Pt", "Pt", "Pt", "Er", "B", "B", "N", "N", "N", "N", "B", "B", "B", "B", "N", "N", "N", "N", "B", "B", "B", "B", "N", "N", "N", "N", "B", "B", "B", "B", "N", "N", "N", "N", "B", "B", "B", "B", "N", "N", "N", "N", "B", "B", "B", "B", "N", "N", "N", "N", "B", "B", "B", "B", "N", "N", "N", "N", "B", "B", "B", "B", "N", "N", "N", "N", "B", "B", "B", "B", "N", "N", "N", "N", "B", "B", "B", "B", "N", "N", "N", "N", "B", "B", "Er", "Pt", "Pt", "Pt", "Er", "Pt", "Pt", "Er", "Pt", "Pt", "Er", "Pt", "Pt", "Er", "Pt", "Pt"], "cartesian_positions_angstrom": [[-0.005, 4.752, -13.018], [3.823, 2.176, -12.67], [1.274, 2.158, -12.648], [2.554, 3.792, -10.781], [-0.001, 3.436, -10.61], [2.554, 1.246, -9.577], [3.845, 3.833, -8.916], [1.262, 3.833, -8.916], [1.296, 5.052, -8.106], [3.817, 5.056, -8.11], [3.81, 2.604, -8.104], [1.294, 2.606, -8.103], [0.001, 0.014, -7.268], [-0.001, 2.536, -7.266], [2.56, 5.087, -7.203], [2.554, 2.575, -7.208], [5.106, 1.273, -6.334], [2.549, 1.279, -6.308], [5.111, 3.833, -6.306], [2.557, 3.829, -6.27], [1.269, 1.282, -5.423], [3.833, 1.277, -5.423], [1.27, 3.84, -5.412], [3.845, 3.835, -5.41], [3.835, 2.554, -4.508], [1.275, 0.009, -4.507], [3.837, 0.004, -4.505], [1.277, 2.559, -4.51], [2.556, 2.555, -3.613], [2.556, 0.0, -3.612], [5.112, 2.552, -3.612], [5.113, 0.003, -3.61], [2.555, 3.832, -2.71], [2.555, 1.278, -2.71], [5.11, 3.832, -2.71], [5.11, 1.278, -2.71], [3.832, 1.278, -1.807], [3.832, 3.832, -1.807], [1.278, 1.278, -1.807], [1.278, 3.832, -1.807], [3.832, 2.555, -0.903], [3.832, 5.11, -0.903], [1.278, 2.555, -0.903], [1.278, 5.11, -0.903], [0.0, 0.0, 0.0], [0.0, 2.555, 0.0], [2.555, 0.0, 0.0], [2.555, 2.555, 0.0], [0.0, 1.278, 0.903], [0.0, 3.832, 0.903], [2.555, 1.278, 0.903], [2.555, 3.832, 0.903], [1.278, 3.832, 1.807], [1.278, 1.278, 1.807], [3.832, 3.832, 1.807], [3.832, 1.278, 1.807], [1.278, 5.11, 2.71], [1.278, 2.555, 2.71], [3.832, 5.11, 2.71], [3.832, 2.555, 2.71], [2.559, 2.557, 3.611], [2.556, 0.003, 3.616], [-0.003, 2.559, 3.611], [0.001, 0.004, 3.615], [2.555, 1.285, 4.511], [5.103, 3.832, 4.508], [5.1, 1.286, 4.508], [2.554, 3.831, 4.511], [1.272, 3.823, 5.412], [1.271, 1.289, 5.41], [3.831, 1.281, 5.426], [3.832, 3.833, 5.425], [1.272, 0.001, 6.272], [1.275, 2.555, 6.307], [3.83, 0.003, 6.313], [3.829, 2.556, 6.333], [2.531, 0.0, 7.204], [0.019, -0.003, 7.21], [2.57, 2.557, 7.266], [5.09, 2.557, 7.269], [2.5, 3.855, 8.106], [2.5, 1.259, 8.109], [0.051, 3.85, 8.114], [0.052, 1.259, 8.122], [1.275, 1.29, 8.914], [1.273, 3.824, 8.916], [3.834, 0.004, 9.579], [1.694, 2.505, 10.595], [1.263, 5.021, 10.819], [2.9, 1.138, 12.532], [0.198, 2.392, 12.833], [1.45, 4.671, 14.1], [3.995, 4.745, 14.458], [2.816, 2.152, 15.211], [0.323, 3.234, 16.141], [0.444, 0.667, 16.457], [2.928, 4.654, 17.374], [4.157, 2.128, 18.239], [1.59, 2.208, 18.365], [0.391, 4.688, 19.531], [2.936, 0.805, 20.22], [2.99, 3.348, 20.378]]}, "structure_relaxed_in_r2scan": {"lattice_angstrom": [[5.11, 0.0, 0.0], [0.0, 5.11, 0.0], [0.493, 2.565, 34.794]], "species": ["Er", "Pt", "Pt", "Pt", "Pt", "Er", "B", "B", "N", "N", "N", "N", "B", "B", "B", "B", "N", "N", "N", "N", "B", "B", "B", "B", "N", "N", "N", "N", "B", "B", "B", "B", "N", "N", "N", "N", "B", "B", "B", "B", "N", "N", "N", "N", "B", "B", "B", "B", "N", "N", "N", "N", "B", "B", "B", "B", "N", "N", "N", "N", "B", "B", "B", "B", "N", "N", "N", "N", "B", "B", "B", "B", "N", "N", "N", "N", "B", "B", "B", "B", "N", "N", "N", "N", "B", "B", "Er", "Pt", "Pt", "Pt", "Er", "Pt", "Pt", "Er", "Pt", "Pt", "Er", "Pt", "Pt", "Er", "Pt", "Pt"], "cartesian_positions_angstrom": [[0.014, 4.765, -12.978], [3.815, 2.184, -12.669], [1.281, 2.121, -12.63], [2.557, 3.78, -10.767], [0.001, 3.397, -10.626], [2.556, 1.248, -9.509], [3.858, 3.836, -8.891], [1.257, 3.836, -8.887], [1.294, 5.067, -8.127], [3.817, 5.065, -8.127], [3.817, 2.596, -8.125], [1.294, 2.597, -8.121], [-0.001, 0.016, -7.26], [-0.001, 2.542, -7.256], [2.556, 5.082, -7.195], [2.559, 2.584, -7.198], [5.119, 1.28, -6.344], [2.556, 1.28, -6.325], [5.112, 3.832, -6.316], [2.554, 3.834, -6.281], [1.282, 1.279, -5.416], [3.838, 1.279, -5.426], [1.269, 3.833, -5.406], [3.842, 3.831, -5.412], [3.835, 2.552, -4.516], [1.281, 0.003, -4.51], [3.837, 0.004, -4.52], [1.274, 2.554, -4.506], [2.558, 2.556, -3.609], [2.562, -0.001, -3.611], [5.106, 2.55, -3.608], [5.11, 0.005, -3.612], [2.555, 3.832, -2.71], [2.555, 1.278, -2.71], [5.11, 3.832, -2.71], [5.11, 1.278, -2.71], [3.832, 1.278, -1.807], [3.832, 3.832, -1.807], [1.278, 1.278, -1.807], [1.278, 3.832, -1.807], [3.832, 2.555, -0.903], [3.832, 5.11, -0.903], [1.278, 2.555, -0.903], [1.278, 5.11, -0.903], [0.0, 0.0, 0.0], [0.0, 2.555, 0.0], [2.555, 0.0, 0.0], [2.555, 2.555, 0.0], [0.0, 1.278, 0.903], [0.0, 3.832, 0.903], [2.555, 1.278, 0.903], [2.555, 3.832, 0.903], [1.278, 3.832, 1.807], [1.278, 1.278, 1.807], [3.832, 3.832, 1.807], [3.832, 1.278, 1.807], [1.278, 5.11, 2.71], [1.278, 2.555, 2.71], [3.832, 5.11, 2.71], [3.832, 2.555, 2.71], [2.558, 2.558, 3.606], [2.557, 0.003, 3.607], [-0.002, 2.555, 3.611], [-0.002, 0.005, 3.609], [2.561, 1.284, 4.51], [5.104, 3.834, 4.51], [5.108, 1.281, 4.516], [2.561, 3.833, 4.51], [1.278, 3.826, 5.4], [1.281, 1.293, 5.409], [3.834, 1.283, 5.419], [3.834, 3.83, 5.42], [1.285, 0.002, 6.278], [1.279, 2.563, 6.317], [3.838, 0.004, 6.322], [3.836, 2.554, 6.343], [2.535, 0.001, 7.187], [0.035, 0.004, 7.193], [2.57, 2.56, 7.25], [5.099, 2.561, 7.261], [2.512, 3.853, 8.111], [2.512, 1.263, 8.119], [0.051, 3.852, 8.119], [0.053, 1.27, 8.141], [1.285, 1.254, 8.898], [1.277, 3.848, 8.882], [3.845, 0.002, 9.498], [1.771, 2.529, 10.574], [1.278, 5.038, 10.787], [3.051, 1.109, 12.439], [0.289, 2.361, 12.799], [1.433, 4.714, 13.945], [3.974, 4.635, 14.368], [2.866, 2.077, 15.094], [0.41, 3.122, 15.938], [0.485, 0.555, 16.399], [2.915, 4.602, 17.222], [4.02, 2.1, 17.943], [1.461, 2.251, 18.354], [0.392, 4.657, 19.386], [2.93, 0.687, 19.973], [3.088, 3.239, 20.282]]}}], "notes_on_the_results": {"notes": ["the search could add or remove atoms at the chemical potentials given, as if from a reservoir, and the interface energy includes what that gained; had the two crystals been their only source, with pure elements left over, the same cells would give 3.57 J/m², or less if those elements reacted in turn"]}, "run_times": ["structure search with the learned potential PET-MAD, 3 runs (102 to 135 atoms): 507 to 799 s each on 16 vCPUs (AMD EPYC).", "r²SCAN relaxation in our DFT code, 3 runs (102 to 135 atoms): 176 to 304 s each on 16 vCPUs (Intel Xeon).", "r²SCAN single point in our DFT code (135 atoms): 744 s on 16 vCPUs (Intel Xeon).", "r²SCAN single point in our DFT code, 2 runs (102 to 125 atoms): 79 to 172 s each on 16 vCPUs (Intel Xeon)."]}